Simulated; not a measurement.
{"subject": "A step of wet etching: the Si–O bond of Si(OH)₃–OHf(OH)₃, attacked in water by F⁻, with 3 further water molecules", "context": "The cluster is a free molecule that stands for one site of a silicate of Hf, with no lattice to hold it. A metal starts with at most four neighbours here, fewer than it has in many solids, and so may react far more easily than its film. Its levels include its uptake of water, which is taken to be fast, so they aren't like for like with a nonmetal's. It can take up only the case's own few waters, which it shares with any second metal, so it may still have too few. The etchant is met in ammonium fluoride and buffered HF. Clusters and etchants are crossed systematically, so this needn't be a workable etch, and one step's rate isn't a film's etch rate.", "cluster_smiles": "[OH][Hf]([OH])([OH])[O:2][Si:1](O)(O)O", "etchant_smiles": "[F-:3]", "numbered_atoms": "1 is the centre, 2 leaves it, and 3 or an atom like it attacks. Protons on N, O, S and halogens are free to move, so the names are of the starting forms.", "total_charge": -1, "method": {"search": "A learned potential (OrbMol-v2), with a correction for the solvent that we fitted to DFT, searched at random for the complexes, intermediates and saddles, with protons passing directly or by way of the other molecules. It kept only paths on which the named etchant breaks the named bond, though a water may bind the centre too, and which leave the cluster's other bonds whole. So an attack by another of the molecules, on another bond or on a capping group may be faster. It also left out structures with a further bridge to a metal, which can be much lower. Most of that search ran on a quicker network that we taught to copy the potential, which then refined the lowest. A second search tried more of the waters on each metal, and other ways of sharing them and their protons, at the minima and saddles of the likelier paths, and a third did so again at those that then seemed to decide the barrier. DFT converged those that seemed clearly lower, and ωB97M-V chose among them. B3LYP-D4 binds each of a metal's ligands about 10 kJ/mol more weakly than ωB97M-V. That, and its liking for H₃O⁺, were then allowed for in choosing those forms, the paths and the side wells. All structures are closed shells, so no path by way of radicals, or of the solid's own electrons and holes, was searched.", "structures_and_vibrations": "B3LYP-D4 in PySCF, in a C-PCM continuum of water with SMD's radii (but at least 2 Å for metals), then converged the lowest candidates, followed each saddle downhill to both its ends by relaxations in short steps, and gave the vibrations, by differences of its forces. Its basis is def2-SVP on H to F, and def2-TZVP on heavier atoms without the main groups' f functions, with diffuse functions on N, chalcogens and halogens. Every structure, vibration and energy here is from DFT or beyond. ", "energies": "Final energies are single points by PySCF, in the def2-TZVPD basis with density fitting, in SMD's continuum of water at 25 °C, with SMD18's radii for Br and I and at least 2 Å for each metal. Elements past Kr have def2's scalar-relativistic core potentials, and there is no other relativity, no spin–orbit coupling and no counterpoise correction. The second continuum is C-PCM, with 1.2 times the van der Waals radii (1.32 Å for H, and at least 2.4 Å for metals) and no surface tensions. The values in a vacuum are on the same structures. There most ions with two or more negative charges don't bind their last electrons, which only the basis holds in. CCSD(T) is a composite estimate of its basis limit in a vacuum, with ωB97M-V's solvation energy added: Hartree–Fock in quadruple zeta, MP2's correlation extrapolated from triple and quadruple zeta (both by PySCF), and Psi4's DLPNO-CCSD(T) less its local MP2 in triple zeta, with its normal cut-offs, but for a tight one on pairs and looser ones on triples. The bases are jun-cc-pV(n+d)Z for H, B to F and Al to Cl, cc-pwCVnZ for the d block, and aug-cc-pwCVnZ less its highest diffuse shell for the heavier p block, with core potentials from Cu on. The d block's outer cores and the heavier p block's d shells are correlated, and other cores are frozen. On 14 small reactions of ours, the local approximation was 0.014 eV (0.6% of their mean size) from canonical CCSD(T) on average, and at most 0.04 eV (3%), and bound every complex a little too weakly.", "charges_and_bond_orders": "Charges, Wiberg's bond orders (both in intrinsic atomic orbitals) and frontier levels are ωB97M-V's in SMD. Atoms are numbered by their lines in that point's own structure, and angles are in degrees.", "free_energies": "A free energy adds to each method's energy the zero-point and thermal terms of a rigid rotor and harmonic oscillator, with Grimme's free-rotor entropy for soft modes, at 1 mol/L. Each state is the lowest arrangement that was found for it, with no symmetry number or entropy of conformers, so values are for one bond. Changes of conformer and of hydrogen bonds, the moves of protons away from an intermediate's centre or within the reactants' and products' complexes, and a metal's uptake of water are all taken to be fast.", "barriers_and_rates": "The barrier is the largest rise in free energy along the path, from the separate reactants, their complex, or any intermediate that is reached before that rise's top. B3LYP-D4, with estimated thermal terms, judges which minima off the path are so reached. But where such a minimum seemed deep enough to raise the barrier, and its way in lay within about 30 kJ/mol of that top, ωB97M-V at 25 °C settles it for all methods. Every method's barrier is along the path that is lowest by ωB97M-V, which needn't be its own lowest. Rates are Eyring's, with no tunnelling or recrossing. The continuum is that of pure water at 25 °C at every temperature, which is a rough stand-in for a hot or concentrated bath, and its own entropy is counted in the energy. Bringing molecules together costs a gas's entropy here, so a barrier from the separate reactants probably grows too fast with temperature, by roughly 15 kJ/mol in 100 K, and these rates give no reliable activation energy."}, "known_errors": "These calculations missed their check against measurements, in every method. On 31 measured rates of molecules in water, ωB97M-V's barriers are 13 kJ/mol (17%) off on average, which is over a hundredfold in rate. It orders 49 of 53 clearly different pairs of molecules' rates rightly, but its differences are about as far off as the measured ones are large. Against 19 etch rates of Si, Ge and their compounds, each taken as one site's barrier, it's 27 kJ/mol (30%) off, and orders only 16 of 21 clear pairs rightly, so it doesn't predict selectivities. Its 22 activation energies are 30 kJ/mol (51%) too low on average. No molecule tested an oxidation, fluoride's attack on Si, or any bond of Si or Ge but Si–O, and nothing tested HfO₂, ZrO₂, a low-k film or any III–V compound but AlN. For Si–O bonds, ωB97M-V's barriers are 13 kJ/mol (19%) too high on average for four methylsiloxanes with H₃O⁺ and OH⁻, but 30 (30%) too low against six etch rates of silica. In our own tests, three new searches in place of the one, with an earlier and less thorough way of following them up, moved 102 barriers by 4 kJ/mol (6%) on average, 13 of them by over 10, and by at most 26. Converging and vibrating the structures again in a triple-zeta basis on every atom moved 21 smaller cases' barriers by 1.2 kJ/mol (1.4%) on average, and by at most 4. The forces leave out the grid's response. Adding it, on a finer grid, moved 34 structures' free energies by 0.3 kJ/mol on average (0.4% of a typical barrier), and by at most 3.", "separate_reactants": {"about": "The zero of every level is the cluster alone at 1 mol/L, and the etchant together with its waters at 1 mol/L, each in the continuum. Its metal has taken up no more water there, so the other levels include any that it then binds.", "cluster": {"centre": "Si2", "centre's_charge": 1.95, "centre's_neighbours": [{"atoms": "Si2–O5", "group": "O(Hf), which leaves", "length_ang": 1.604, "bond_order": 0.79, "charge": -0.96, "hydrogen_bonds_accepted": 0}, {"atoms": "Si2–O1", "group": "OH", "length_ang": 1.641, "bond_order": 0.73, "charge": -0.93, "hydrogen_bonds_accepted": 0, "angle_from_the_leaving_atom": 114}, {"atoms": "Si2–O3", "group": "OH", "length_ang": 1.641, "bond_order": 0.73, "charge": -0.92, "hydrogen_bonds_accepted": 0, "angle_from_the_leaving_atom": 107}, {"atoms": "Si2–O4", "group": "OH", "length_ang": 1.645, "bond_order": 0.73, "charge": -0.92, "hydrogen_bonds_accepted": 0, "angle_from_the_leaving_atom": 112}], "highest_filled_eV": -11.06, "lowest_empty_eV": 0.476, "imaginary_modes_counted_as_real_per_cm": ["8i"]}, "etchant_with_its_waters": {"molecules": "F⁻ + 3 H₂O", "highest_filled_eV": -11.043, "imaginary_modes_counted_as_real_per_cm": ["44i"]}}, "mechanism": "associative: the centre takes a new group, and the bond breaks afterwards", "lowest_path_found": [{"point": "the reactants' complex", "molecules": "HfSiH₁₀O₉ + F⁻ + H₂O", "free_energy_at_25_C_kJ_per_mol": {"ωB97M-V": -49.0, "PBE0-D3(BJ)": -36.3, "r²SCAN-D4": -53.4, "LC-ωPBE-D3(BJ)": -38.7, "ωB97M-V in C-PCM": -80.4}, "energy_without_thermal_terms_by_ωB97M-V_kJ_per_mol": -149.6, "centre": "Si6", "centre's_charge": 1.91, "centre's_neighbours": [{"atoms": "Si6–O5", "group": "O(Hf), which leaves", "length_ang": 1.608, "bond_order": 0.81, "charge": -0.98, "hydrogen_bonds_accepted": 0}, {"atoms": "Si6–O7", "group": "OH", "length_ang": 1.649, "bond_order": 0.73, "charge": -0.95, "hydrogen_bonds_accepted": 0, "angle_from_the_leaving_atom": 110}, {"atoms": "Si6–O8", "group": "OH", "length_ang": 1.638, "bond_order": 0.75, "charge": -0.96, "hydrogen_bonds_accepted": 0, "angle_from_the_leaving_atom": 112}, {"atoms": "Si6–O9", "group": "OH", "length_ang": 1.653, "bond_order": 0.71, "charge": -0.93, "hydrogen_bonds_accepted": 0, "angle_from_the_leaving_atom": 114}]}, {"point": "saddle 1", "what": "Between the two ends of its descents, Si6–F10 forms.", "unstable_mode_per_cm": "139i", "that_mode_mostly_changes": ["Si6–F10"], "free_energy_at_25_C_kJ_per_mol": {"ωB97M-V": -10.5, "PBE0-D3(BJ)": 9.7, "r²SCAN-D4": -10.1, "LC-ωPBE-D3(BJ)": 2.6, "ωB97M-V in C-PCM": -40.5}, "energy_without_thermal_terms_by_ωB97M-V_kJ_per_mol": -109.0, "centre": "Si6", "centre's_charge": 1.88, "centre's_neighbours": [{"atoms": "Si6–O5", "group": "O(Hf), which leaves", "length_ang": 1.622, "bond_order": 0.78, "charge": -0.98, "hydrogen_bonds_accepted": 0}, {"atoms": "Si6–O7", "group": "OH", "length_ang": 1.689, "bond_order": 0.65, "charge": -0.9, "hydrogen_bonds_accepted": 1, "angle_from_the_leaving_atom": 115}, {"atoms": "Si6–O8", "group": "OH", "length_ang": 1.711, "bond_order": 0.6, "charge": -0.91, "hydrogen_bonds_accepted": 1, "angle_from_the_leaving_atom": 97}, {"atoms": "Si6–O9", "group": "OH", "length_ang": 1.666, "bond_order": 0.72, "charge": -0.92, "hydrogen_bonds_accepted": 0, "angle_from_the_leaving_atom": 122}, {"atoms": "Si6–F10", "group": "F", "length_ang": 2.062, "bond_order": 0.28, "charge": -0.67, "hydrogen_bonds_accepted": 1, "angle_from_the_leaving_atom": 87}]}, {"point": "intermediate 1", "what": "an adduct", "molecules": "HfSiH₁₀O₉F⁻ + H₂O", "free_energy_at_25_C_kJ_per_mol": {"ωB97M-V": -16.2, "PBE0-D3(BJ)": 3.1, "r²SCAN-D4": -17.1, "LC-ωPBE-D3(BJ)": -3.8, "ωB97M-V in C-PCM": -46.1}, "energy_without_thermal_terms_by_ωB97M-V_kJ_per_mol": -117.2, "centre": "Si6", "centre's_charge": 1.88, "centre's_neighbours": [{"atoms": "Si6–O5", "group": "O(Hf), which leaves", "length_ang": 1.639, "bond_order": 0.74, "charge": -0.98, "hydrogen_bonds_accepted": 0}, {"atoms": "Si6–O7", "group": "OH", "length_ang": 1.683, "bond_order": 0.7, "charge": -0.92, "hydrogen_bonds_accepted": 0, "angle_from_the_leaving_atom": 124}, {"atoms": "Si6–O8", "group": "OH", "length_ang": 1.766, "bond_order": 0.53, "charge": -0.9, "hydrogen_bonds_accepted": 1, "angle_from_the_leaving_atom": 92}, {"atoms": "Si6–O9", "group": "OH", "length_ang": 1.707, "bond_order": 0.63, "charge": -0.9, "hydrogen_bonds_accepted": 1, "angle_from_the_leaving_atom": 115}, {"atoms": "Si6–F10", "group": "F", "length_ang": 1.803, "bond_order": 0.42, "charge": -0.64, "hydrogen_bonds_accepted": 1, "angle_from_the_leaving_atom": 92}]}, {"point": "saddle 2", "what": "Between the two ends of its descents, H21 moves from O3 to O11 and H22 moves from O11 to O5.", "unstable_mode_per_cm": "725i", "that_mode_mostly_changes": ["O11–H22", "O5–H22"], "free_energy_at_25_C_kJ_per_mol": {"ωB97M-V": 14.5, "PBE0-D3(BJ)": 25.8, "r²SCAN-D4": 1.8, "LC-ωPBE-D3(BJ)": 20.8, "ωB97M-V in C-PCM": -15.4}, "energy_without_thermal_terms_by_ωB97M-V_kJ_per_mol": -72.7, "centre": "Si6", "centre's_charge": 1.89, "centre's_neighbours": [{"atoms": "Si6–O5", "group": "OH(Hf), which leaves", "length_ang": 1.771, "bond_order": 0.52, "charge": -0.91, "hydrogen_bonds_accepted": 0}, {"atoms": "Si6–O7", "group": "OH", "length_ang": 1.685, "bond_order": 0.69, "charge": -0.93, "hydrogen_bonds_accepted": 0, "angle_from_the_leaving_atom": 90}, {"atoms": "Si6–O8", "group": "OH", "length_ang": 1.709, "bond_order": 0.63, "charge": -0.89, "hydrogen_bonds_accepted": 1, "angle_from_the_leaving_atom": 89}, {"atoms": "Si6–O9", "group": "OH", "length_ang": 1.666, "bond_order": 0.72, "charge": -0.96, "hydrogen_bonds_accepted": 0, "angle_from_the_leaving_atom": 95}, {"atoms": "Si6–F10", "group": "F", "length_ang": 1.753, "bond_order": 0.47, "charge": -0.67, "hydrogen_bonds_accepted": 0, "angle_from_the_leaving_atom": 176}], "other_changing_bonds": [{"atoms": "O3–H21", "length_ang": 1.079, "bond_order": 0.56}, {"atoms": "O5–H22", "length_ang": 1.149, "bond_order": 0.48}, {"atoms": "O11–H21", "length_ang": 1.4, "bond_order": 0.28}, {"atoms": "O11–H22", "length_ang": 1.299, "bond_order": 0.36}], "other_imaginary_modes_counted_as_real_per_cm": ["47i"]}, {"point": "intermediate 2", "what": "an adduct", "molecules": "HfSiH₁₀O₉F⁻ + H₂O", "free_energy_at_25_C_kJ_per_mol": {"ωB97M-V": -21.2, "PBE0-D3(BJ)": -0.2, "r²SCAN-D4": -19.6, "LC-ωPBE-D3(BJ)": -9.2, "ωB97M-V in C-PCM": -50.8}, "energy_without_thermal_terms_by_ωB97M-V_kJ_per_mol": -122.5, "centre": "Si6", "centre's_charge": 1.91, "centre's_neighbours": [{"atoms": "Si6–O5", "group": "OH(Hf), which leaves", "length_ang": 1.829, "bond_order": 0.46, "charge": -0.83, "hydrogen_bonds_accepted": 0}, {"atoms": "Si6–O7", "group": "OH", "length_ang": 1.703, "bond_order": 0.62, "charge": -0.86, "hydrogen_bonds_accepted": 2, "angle_from_the_leaving_atom": 88}, {"atoms": "Si6–O8", "group": "OH", "length_ang": 1.677, "bond_order": 0.7, "charge": -0.93, "hydrogen_bonds_accepted": 0, "angle_from_the_leaving_atom": 87}, {"atoms": "Si6–O9", "group": "OH", "length_ang": 1.653, "bond_order": 0.74, "charge": -0.96, "hydrogen_bonds_accepted": 0, "angle_from_the_leaving_atom": 92}, {"atoms": "Si6–F10", "group": "F", "length_ang": 1.72, "bond_order": 0.49, "charge": -0.66, "hydrogen_bonds_accepted": 0, "angle_from_the_leaving_atom": 177}]}, {"point": "saddle 3", "what": "Between the two ends of its descents, Si6–O5 breaks.", "unstable_mode_per_cm": "170i", "that_mode_mostly_changes": ["O5–Si6"], "free_energy_at_25_C_kJ_per_mol": {"ωB97M-V": -2.9, "PBE0-D3(BJ)": 16.5, "r²SCAN-D4": -4.8, "LC-ωPBE-D3(BJ)": 11.3, "ωB97M-V in C-PCM": -30.4}, "energy_without_thermal_terms_by_ωB97M-V_kJ_per_mol": -103.5, "centre": "Si6", "centre's_charge": 1.92, "centre's_neighbours": [{"atoms": "Si6–O5", "group": "OH(Hf), which leaves", "length_ang": 2.235, "bond_order": 0.24, "charge": -0.84, "hydrogen_bonds_accepted": 1}, {"atoms": "Si6–O7", "group": "OH", "length_ang": 1.637, "bond_order": 0.76, "charge": -0.96, "hydrogen_bonds_accepted": 0, "angle_from_the_leaving_atom": 85}, {"atoms": "Si6–O8", "group": "OH", "length_ang": 1.643, "bond_order": 0.75, "charge": -0.95, "hydrogen_bonds_accepted": 0, "angle_from_the_leaving_atom": 86}, {"atoms": "Si6–O9", "group": "OH", "length_ang": 1.66, "bond_order": 0.72, "charge": -0.92, "hydrogen_bonds_accepted": 0, "angle_from_the_leaving_atom": 84}, {"atoms": "Si6–F10", "group": "F", "length_ang": 1.663, "bond_order": 0.53, "charge": -0.64, "hydrogen_bonds_accepted": 0, "angle_from_the_leaving_atom": 176}]}, {"point": "the products' complex", "molecules": "HfH₇O₆⁻ + SiH₃O₃F + H₂O", "free_energy_at_25_C_kJ_per_mol": {"ωB97M-V": -23.1, "PBE0-D3(BJ)": -12.7, "r²SCAN-D4": -31.4, "LC-ωPBE-D3(BJ)": -11.6, "ωB97M-V in C-PCM": -56.4}, "energy_without_thermal_terms_by_ωB97M-V_kJ_per_mol": -114.1, "centre": "Si6", "centre's_charge": 1.98, "centre's_neighbours": [{"atoms": "Si6–O5", "group": "OH(Hf), which leaves", "length_ang": 3.477, "bond_order": 0, "charge": -0.85, "hydrogen_bonds_accepted": 2}, {"atoms": "Si6–O7", "group": "OH", "length_ang": 1.625, "bond_order": 0.78, "charge": -0.97, "hydrogen_bonds_accepted": 0}, {"atoms": "Si6–O8", "group": "OH", "length_ang": 1.628, "bond_order": 0.77, "charge": -0.96, "hydrogen_bonds_accepted": 0}, {"atoms": "Si6–O9", "group": "OH", "length_ang": 1.625, "bond_order": 0.77, "charge": -0.97, "hydrogen_bonds_accepted": 0}, {"atoms": "Si6–F10", "group": "F", "length_ang": 1.61, "bond_order": 0.62, "charge": -0.59, "hydrogen_bonds_accepted": 0}]}], "barrier": {"at_25_C_kJ_per_mol": {"ωB97M-V": 63.5, "PBE0-D3(BJ)": 62.1, "r²SCAN-D4": 55.2, "ωB97M-V in C-PCM": 64.9}, "range_over_the_methods_kJ_per_mol": 9.7, "that_range_as_percent_of_ωB97M-V's_barrier": 15, "by_ωB97M-V_it_runs": "from the reactants' complex to saddle 2", "its_parts_by_ωB97M-V_kJ_per_mol": {"energy_in_a_vacuum": 98.5, "the_continuum": -21.7, "zero_point_energy": -15.9, "thermal_enthalpy": -2.1, "minus_T_times_entropy": 4.7}, "the_same_rise_by_the_structures'_B3LYP-D4_kJ_per_mol": 78.8}, "rates": [{"celsius": 25, "barrier_by_ωB97M-V_kJ_per_mol": 63.5, "log10_of_the_rate_per_second_with_1_mol_per_L_of_etchant": {"ωB97M-V": 1.7, "PBE0-D3(BJ)": 1.9, "r²SCAN-D4": 3.1, "LC-ωPBE-D3(BJ)": 2.4, "ωB97M-V in C-PCM": 1.4}}, {"celsius": 80, "barrier_by_ωB97M-V_kJ_per_mol": 64.5, "log10_of_the_rate_per_second_with_1_mol_per_L_of_etchant": {"ωB97M-V": 3.3, "PBE0-D3(BJ)": 3.5, "r²SCAN-D4": 4.6, "LC-ωPBE-D3(BJ)": 3.9, "ωB97M-V in C-PCM": 3.1}}], "net_reaction": {"about": "That bond's reaction with the neutral reagent, between separate molecules in the continuum with no explicit water, each at 1 mol/L but for water, which is pure. Against eight measured equilibria, ωB97M-V's net reactions are 28 kJ/mol (109%) too favourable for the four in which HF replaces a borate's OH, and 6 (47%) off on average for the rest. Against the NBS tables (Wagman et al., J. Phys. Chem. Ref. Data 11, Suppl. 2, 1982), ωB97M-V in SMD hydrates a lone HF 14 kJ/mol (43%) too weakly, and a water 4 kJ/mol (16%) too strongly, which by itself makes the side with HF too high.", "smiles": "F + O[Si](O)(O)[O][Hf]([OH])([OH])[OH] >> O[Si](O)(O)F + [OH][Hf]([OH])([OH])[OH]", "free_energy_at_25_C_kJ_per_mol": {"ωB97M-V": -19.0, "PBE0-D3(BJ)": -17.5, "r²SCAN-D4": -23.0, "LC-ωPBE-D3(BJ)": -16.0, "CCSD(T)": -17.5, "ωB97M-V in C-PCM": -16.3}, "energy_without_thermal_terms_by_ωB97M-V_kJ_per_mol": -6.5}, "other_saddles_or_held_points": {"about": "These are the structures' own B3LYP-D4 energies, with no thermal terms, above the reactants' complex. None is on the paths above.", "list": [{"between": ["the reactants' complex", "intermediate 2"], "is_a_saddle": true, "energy_kJ_per_mol": 82.1, "changing_bonds_ang": ["Si–F 2.22"]}]}, "starts_in_the_search": 9706, "series": ["Si(OH)₃ bound to a metal through O, in which what changes is the group that leaves", "Si(OH)₃–OHf(OH)₃ with each etchant"], "structures_ang": {"the separate cluster": ["O -0.300 -2.809 -0.740", "Si 0.590 -1.443 -0.924", "O 2.112 -1.805 -0.427", "O 0.526 -1.087 -2.529", "O 0.088 -0.215 -0.023", "Hf -0.553 1.296 1.098", "O 0.951 2.336 1.858", "O -1.568 0.622 2.669", "O -1.733 2.408 -0.042", "H -1.202 -2.825 -1.094", "H 2.586 -2.518 -0.880", "H 0.866 -0.228 -2.821", "H 1.786 2.543 1.414", "H -2.503 0.371 2.677", "H -1.649 3.352 -0.239"], "the reactants' complex": ["O 0.879 -2.940 0.993", "Hf 1.048 -1.024 0.326", "O 0.485 -0.379 2.465", "O 0.987 -1.454 -1.688", "O 0.788 0.979 -0.044", "Si -0.048 2.325 -0.313", "O -0.775 2.264 -1.792", "O -1.127 2.625 0.884", "O 0.879 3.694 -0.320", "F -1.858 0.515 2.179", "O -1.328 -0.334 -2.426", "O 3.034 -0.900 0.662", "O -1.298 -1.098 0.239", "H 0.093 -3.428 1.270", "H -0.452 -0.804 -2.329", "H 1.099 -2.372 -1.975", "H -1.022 1.361 -2.108", "H -1.444 1.834 1.407", "H 1.477 3.816 -1.072", "H -0.451 0.013 2.492", "H -1.747 -0.680 -3.227", "H 0.504 -1.092 3.122", "H 3.577 -1.634 0.980", "H -1.610 -0.811 -0.646", "H -1.689 -0.480 0.921"], "saddle 1": ["O -2.520 -2.132 0.376", "Hf -0.894 -1.057 0.922", "O 1.163 -0.009 1.429", "O -0.333 -2.259 2.460", "O -0.670 0.096 -0.739", "Si 0.382 0.906 -1.670", "O 1.925 1.092 -1.008", "O -0.156 2.485 -1.289", "O 0.178 1.060 -3.316", "F 1.155 -0.923 -2.227", "O -1.039 2.960 1.291", "O -1.821 0.408 2.011", "O 0.470 -2.423 -0.334", "H -3.160 -1.803 -0.269", "H 1.840 -0.554 1.859", "H 0.537 -2.574 2.737", "H 2.518 0.377 -1.287", "H 0.336 3.204 -1.708", "H 0.468 0.265 -3.789", "H 1.604 0.445 0.671", "H -0.710 2.816 0.374", "H -1.328 2.063 1.584", "H -1.991 0.301 2.957", "H 1.229 -2.845 0.096", "H 0.817 -1.901 -1.129"], "intermediate 1": ["O -2.400 -2.323 0.178", "Hf -0.805 -1.238 0.787", "O 1.257 -0.192 1.344", "O -0.211 -2.564 2.216", "O -0.689 0.052 -0.777", "Si 0.378 0.948 -1.640", "O 0.142 1.390 -3.247", "O 1.286 -0.480 -2.146", "O 1.723 1.514 -0.754", "F -0.465 2.477 -1.186", "O -1.261 2.730 1.423", "O -1.729 0.093 2.044", "O 0.665 -2.383 -0.560", "H -2.986 -2.029 -0.533", "H 1.558 0.493 0.694", "H 0.672 -2.851 2.480", "H -0.330 2.230 -3.334", "H 2.137 -0.315 -2.574", "H 1.598 2.413 -0.417", "H 1.275 0.231 2.215", "H -0.986 2.659 0.485", "H -1.441 1.794 1.687", "H -1.844 -0.100 2.984", "H 1.412 -2.830 -0.135", "H 1.044 -1.720 -1.233"], "saddle 2": ["O -0.774 -2.291 0.886", "Hf -1.399 -0.772 -0.336", "O -1.768 1.123 -1.513", "O -1.433 -1.798 -2.068", "O 0.635 -0.119 -0.435", "Si 2.018 -0.012 0.666", "O 3.043 0.170 -0.660", "O 1.277 1.337 1.408", "O 1.772 -1.506 1.360", "F 3.397 0.220 1.724", "O 0.559 1.670 -2.091", "O -3.360 -0.842 0.116", "O -1.294 0.757 1.410", "H -1.216 -2.512 1.718", "H -2.189 1.855 -1.039", "H -0.652 -2.113 -2.544", "H 3.963 0.311 -0.396", "H 1.774 1.686 2.163", "H 0.887 -1.900 1.165", "H 0.793 1.335 -2.968", "H -0.807 1.471 -1.860", "H 0.698 0.702 -1.236", "H -3.927 -0.332 0.707", "H -0.352 1.067 1.550", "H -1.644 0.493 2.274"], "intermediate 2": ["O -1.211 0.166 1.435", "Hf -1.460 -0.557 -0.795", "O -1.590 -1.184 -2.714", "O -0.785 -2.388 -0.052", "O 0.730 -0.137 -0.709", "Si 2.136 -0.375 0.436", "O 1.407 0.771 1.463", "O 3.130 0.160 -0.804", "O 1.741 -1.962 0.675", "F 3.481 -0.510 1.500", "O 0.252 3.037 0.125", "O -3.405 -0.722 -0.290", "O -1.465 1.468 -1.310", "H -1.785 0.910 1.673", "H -1.546 -2.120 -2.953", "H -1.254 -2.821 0.675", "H 1.895 0.935 2.284", "H 4.059 0.234 -0.544", "H 0.828 -2.212 0.364", "H 0.718 2.347 0.637", "H -0.400 2.517 -0.412", "H 0.910 0.612 -1.298", "H -3.802 -0.527 0.569", "H -0.280 0.474 1.596", "H -2.305 1.883 -1.551"], "saddle 3": ["O -2.297 -0.932 0.886", "Hf -0.444 -1.401 -0.483", "O 1.243 -1.503 -1.646", "O -1.826 -1.154 -1.966", "O 0.008 0.766 -0.510", "Si 1.986 1.715 -0.089", "O 1.862 0.986 1.372", "O 2.541 0.838 -1.363", "O 1.160 3.128 -0.367", "F 3.413 2.516 0.209", "O -1.690 1.626 1.401", "O -0.754 -3.414 -0.317", "O 0.458 -1.250 1.393", "H -2.214 0.004 1.220", "H 1.726 -2.323 -1.812", "H -2.723 -0.804 -1.899", "H 1.289 0.167 1.430", "H 2.070 -0.018 -1.547", "H 0.205 3.041 -0.486", "H -1.004 1.420 0.707", "H -1.188 1.777 2.216", "H -0.306 1.119 -1.356", "H -0.320 -3.959 0.354", "H -3.157 -0.980 0.439", "H -0.037 -1.365 2.215"], "the products' complex": ["O -2.368 -1.060 0.960", "Hf -0.547 -1.181 -0.516", "O 1.175 -1.118 -1.656", "O -1.981 -1.332 -1.963", "O -0.685 0.983 -0.655", "Si 2.674 1.565 0.025", "O 2.640 0.593 1.327", "O 2.993 0.758 -1.354", "O 1.351 2.501 -0.091", "F 3.918 2.563 0.238", "O -2.287 1.584 1.401", "O -0.529 -3.220 -0.271", "O 0.437 -0.788 1.297", "H -2.476 -0.118 1.269", "H 1.596 -1.956 -1.895", "H -2.811 -0.846 -2.040", "H 1.799 0.024 1.384", "H 2.337 0.016 -1.544", "H 0.511 1.973 -0.318", "H -1.641 1.501 0.642", "H -1.753 1.841 2.167", "H -1.106 1.306 -1.466", "H 0.032 -3.663 0.380", "H -3.219 -1.317 0.571", "H -0.058 -0.608 2.108"]}, "run_times": ["search by a learned potential (OrbMol-v2) plus a model of solvation (25 atoms): 685 s on 32 vCPUs (AMD EPYC).", "convergence of saddles, with the descents to their ends, by B3LYP-D4 in C-PCM water, in PySCF, 5 runs (25 atoms): 673 to 973 s each on 8 vCPUs (AMD EPYC, Intel Xeon).", "relaxation of the lowest candidates by B3LYP-D4 in C-PCM water, in PySCF, 5 runs (15 to 25 atoms): 341 to 558 s each on 8 vCPUs (AMD EPYC, Intel Xeon).", "search by a learned potential (OrbMol-v2) plus a model of solvation, 5 runs (10 to 25 atoms): 97 to 1,505 s each on 16 vCPUs (AMD EPYC, Intel Xeon).", "vibrations by B3LYP-D4 in C-PCM water, in PySCF, 9 runs (15 to 25 atoms): 235 to 1,458 s each on 16 vCPUs (AMD EPYC, Intel Xeon).", "def2-TZVPD single points in PySCF, in four functionals in SMD water, and in ωB97M-V also in C-PCM and a vacuum, 9 runs (25 atoms): 465 to 694 s each on 8 vCPUs (AMD EPYC, Intel Xeon).", "relaxation of the lowest candidates by B3LYP-D4 in C-PCM water, in PySCF, 4 runs (2 to 10 atoms): 12 to 189 s each on 4 vCPUs (AMD EPYC, Intel Xeon).", "vibrations by B3LYP-D4 in C-PCM water, in PySCF, 4 runs (2 to 10 atoms): 7 to 174 s each on 4 vCPUs (AMD EPYC, Intel Xeon).", "search by a learned potential (OrbMol-v2) plus a model of solvation, 3 runs (2 to 9 atoms): 11 to 290 s each on 4 vCPUs (AMD EPYC).", "def2-TZVPD single points in PySCF, in four functionals in SMD water, and in ωB97M-V also in C-PCM and a vacuum, 5 runs (2 to 15 atoms): 11 to 438 s each on 4 vCPUs (AMD EPYC, Intel Xeon)."]}